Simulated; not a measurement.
{"fragment": "H", "formula": "H", "covered_by": "hfac*, 3 in the cell, or 1.6 a nm²", "abbreviations": {"hfac": "hexafluoroacetylacetonate, C5HO2F6"}, "face": "Ir(211)", "about": "Part of a network of reactions for the thermal atomic layer deposition of Ir on itself. The slab was cut from the crystal at rev-vdW-DF2's lattice (a = 3.859 Å), and is 8.5 Å thick, with its lowest 50% of atoms held. It has (111) terraces three atoms wide, between (100) steps. In rev-vdW-DF2's tests of this slab with Cl, CO and an adatom, a finer k-mesh than the energies' moved an energy of adsorption by up to 0.008 eV (0.4%), a wider cell (where the site was the same) by 0.009 eV (0.5%), and more held layers by 0.02 eV (1.2%), where the percentages are of those energies' mean size.", "method": "Plane-wave PAW DFT in our DFT code. rev-vdW-DF2 made the structures and vibrations, from starts that learned potentials proposed, and r²SCAN+rVV10, optB88-vdW and RPBE are single points on those structures. optB88-vdW is close kin to rev-vdW-DF2, so their agreement shows little. RPBE has no dispersion, so it binds large fragments too weakly, to the slab and to each other. A star marks what is adsorbed. Energies are electronic, with no zero-point energy unless they say so. PET-MAD ran with D3 dispersion. The slab is Ir120, with its lowest 60 atoms held, in a cell of 1.82 nm² by 27.5 Å, with a dipole correction. Its k-mesh is 2×2 shifted for structures and 2×2 shifted for energies, which are extrapolated from a Gaussian smearing of 0.2 eV. Each energy had a search for lower electronic states. rev-vdW-DF2's also tested for a magnet, and the other methods have spin only where it found one. In a bond or a structure the slab's atoms are marked (s) and the layer's (l), and z is from the slab's highest atom under the layer alone. Atoms count as bonded within 1.22 times the sum of their covalent radii plus 0.1 Å, and hollows of different stacking aren't told apart. Wavenumbers are with the slab held still, so by the reduced mass the stretch of a bond to one of its atoms is too low, by up to about half where that atom is much the lighter. The layer is held still too, so the stretch of a heavy atom's bond to one of its light atoms can be several times too low. The layer's copies are spectators, and whatever the equation names is added to them. Every structure has that same count, which stay whole on the slab but are arranged anew, and its energy is taken against the layer alone, as its own search arranged it, which needn't be the lowest way. What is added can squeeze the spectators into the rest of a small cell, which can cost more than on a wide face at this coverage. Only a metal atom that is added, bare or in a complex, may bond to spectators, and not if one of its ligands is their like. Any other bond to one counts as another species, and so as another step. Whether such a layer would form, or last at a process's temperature, isn't tested here.", "the_layer_alone_in_rev-vdW-DF2": {"copies_by_their_bonds": {"C to 1 Ir (×2); O to 1 Ir (×2)": 2, "C to 1 Ir (×2); O to 1 Ir": 1}}, "known_errors": ["Against 9 binding energies of H, O and small molecules on Ru, Rh and Ir, derived from measurements, the mean absolute error was 0.33 eV (29% of the mean size) in rev-vdW-DF2, 0.49 (43%) in r²SCAN+rVV10, 0.33 (29%) in optB88-vdW and 0.29 (25%) in RPBE. In rev-vdW-DF2, all of them were too strong. RPBE's error is mostly that of NH₃ and two alkanes, which it binds too weakly or not at all. In rev-vdW-DF2, 7 differences between them of over 0.2 eV (0.61 on average) were 25% off, and 100% had the right sign. So rev-vdW-DF2 missed our pass mark (0.2 eV and 25%, with differences under 50% off and 85% right in sign). Trends between faces are barely tested. No measured case had a halogen, a precursor or a large ligand, or was on Mo or a compound.", "That check is of clean faces. Among spectators only two values were checked, water's binding among O on Ru and CO's barrier to burning among O on Rh (with 0.44 of a layer, against the measured 0.5), and the mean absolute error was 0.18 eV (20% of the mean size) in rev-vdW-DF2, 0.33 (37%) in r²SCAN+rVV10, 0.18 (21%) in optB88-vdW and 0.27 (30%) in RPBE. These are too few for a pass.", "A lower arrangement may exist. A fragment that is no step's reactant has seldom had such a start.", "Of 161 random states and tops on covered faces, a search twice as long from another seed found one lower by over 0.1 eV for 29 (18%), by 1.12 eV at most, and only a higher one for 25. It found one for 1 of the 2 that had none.", "In 14 random cases with no spin in the narrower cells, VASP's r²SCAN+rVV10 gave the saddles' heights over their two ends within 0.008 eV of this program's on average (1.0% of their mean size), and 0.04 eV at worst."], "search": "The learned potential PET-MAD relaxed 66 starts, and then 32 changes to the lowest. Some were set aside, as it bonded to a spectator (7 starts). Another learned potential relaxed the lowest again. DFT relaxed 4 of the proposed structures.", "reaction": "0.5 H2(g) → H*", "its_energy_eV": {"covered": {"rev-vdW-DF2": -0.73, "r²SCAN+rVV10": -0.87, "optB88-vdW": -0.68, "RPBE": -0.6, "range": "0.27 eV, 37% of their mean size (0.19 eV without RPBE)", "signs": "agree"}, "clean": {"rev-vdW-DF2": -0.77, "r²SCAN+rVV10": -0.91, "optB88-vdW": -0.71, "RPBE": -0.65}}, "rise_from_the_clean_face_eV": {"rev-vdW-DF2": 0.04, "r²SCAN+rVV10": 0.05, "optB88-vdW": 0.03, "RPBE": 0.05, "range": "0.02 eV, of values near zero (0.02 eV without RPBE)", "signs": "too near zero to tell"}, "in_rev-vdW-DF2": {"bonded": "H to 2 Ir", "bonded_on_the_clean_face": "H to 2 Ir", "bonds_to_the_slab_Å": {"H1–Ir(s)": [1.8, 1.8]}, "bader_charge_e": -0.15, "work_function_eV": {"the_layer_alone": 5.92, "with_it": 5.93}, "wavenumbers_cm-1": "431 900 1391", "to_the_nearest_spectators_Å": ["H1–F(l) 3.66", "H1–O(l) 4.50", "H1–F(l) 5.22"], "structure_Å": "H1 0.00 0.00 1.01; Ir(s) -0.76 1.22 -0.09; Ir(s) -0.22 -1.41 -0.09; F(l) -3.03 0.98 2.83; O(l) -1.45 4.15 2.00; F(l) 3.20 3.01 3.83"}, "notes": ["Some of the clean face's values are from a cell of another width."], "run_times": ["a search for a fragment's layers with the learned potential PET-MAD (218 atoms): 7,757 s on 16 vCPUs (AMD EPYC).", "anneals by molecular dynamics, and relaxations with a learned potential, and not DFT (162 atoms): 133 s on one shared H100.", "relaxations with a learned potential, and not DFT, 2 runs (162 to 163 atoms): 2 s each on one shared H100.", "rev-vdW-DF2 relaxation of a slab in our DFT code, 8 runs (162 to 163 atoms): 438 to 3,111 s each on 16 vCPUs (AMD EPYC, Intel Xeon).", "rev-vdW-DF2 single point on a slab in our DFT code, with a search for lower electronic states, 4 runs (162 to 163 atoms): 148 to 1,115 s each on 16 vCPUs (AMD EPYC, Intel Xeon).", "a search for a fragment's poses with the learned potential PET-MAD (121 atoms): 80 s on 16 vCPUs (Intel Xeon).", "a search for a fragment's poses among spectators with the learned potential PET-MAD (163 atoms): 923 s on 16 vCPUs (AMD EPYC).", "r²SCAN+rVV10 single point on a slab in our DFT code, with a search for lower electronic states, 2 runs (162 to 163 atoms): 319 to 758 s each on 16 vCPUs (AMD EPYC, Intel Xeon).", "optB88-vdW single point on a slab in our DFT code, with a search for lower electronic states, 2 runs (162 to 163 atoms): 113 to 302 s each on 16 vCPUs (AMD EPYC, Intel Xeon).", "RPBE single point on a slab in our DFT code, with a search for lower electronic states, 2 runs (162 to 163 atoms): 84 to 130 s each on 16 vCPUs (AMD EPYC).", "rev-vdW-DF2 force constants of an adsorbate by finite differences in our DFT code (163 atoms): 764 s on 16 vCPUs (Intel Xeon)."]}